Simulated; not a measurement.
{"formula": "MgPt4Zn2Ge", "space_group": "P4/mmm", "property": "optical response and colour of a metal", "method": {"name": "r²SCAN", "program": "dft", "known_error": "In our tests on 21 metals, its reflectance near 633 nm missed the measured one by 4 percentage points in the median, but by 19 to 28 in copper, TiN and AuAl₂, and in an earlier test by 38 in VN."}, "notes": ["The spectrum is that of independent particles, without local fields or spin–orbit coupling. The free electrons' damping isn't calculated, but taken as 0.1 eV. The transitions between bands are smeared by 0.1 eV, and their lifetimes, which would smooth peaks and dips, are left out.", "A reflectance is a flat surface's at normal incidence, and the colour is that of its mirror reflection in daylight. They and ε are means over polarisations. The film is free-standing and has that mean ε, and the sunlight is AM1.5G. The sphere is far smaller than the wavelength, and a value for a range is a mean over photon energy. The dip is the lowest clear local minimum from 390 to 750 nm, and its place is only rough.", "The lowest plasmon is taken as the first energy at which ε₁ rises through zero with an ε₂ under 2, or under 5 if that zero is sharp. The strongest peak of energy loss can lie far higher. Over 8 eV ε₁ often grazes zero, so the plasmon can be many eV wide, and another zero could have counted. Its energy hasn't been tested against measurement."], "values": {"unscreened_plasma_energy_of_free_electrons_eV": 6.57, "least_unscreened_plasma_energy_over_polarisations_eV": 6.04, "polarisation_of_plasmon_and_onset": "along c", "lowest_plasmon_eV": 15.76, "interband_onset_eV": null, "reflectance_percent": {"450 nm": 49, "550 nm": 49, "633 nm": 56, "650 nm": 57}, "permittivity_at_633_nm": {"ε1": -2.8, "ε2": 12}, "dip_in_reflectance": {"wavelength_nm": 400, "reflectance_percent": 45}, "interband_ε2": {"0.5 eV": 37, "0.75 eV": 35, "1 eV": 20, "1.25 eV": 18, "1.5 eV": 15, "2 eV": 12, "3 eV": 13, "5 eV": 6.7}, "plasmonic_quality_−ε1/ε2_at_633_nm": 0.23, "colour_CIELAB": {"L*": 76, "a*": 4, "b*": 2, "C*": 4}, "sunlight_absorbed_by_an_opaque_piece_percent": 38, "daylight_through_a_10_nm_film_percent": 33, "width_of_hyperbolic_range_eV": 0.0, "absorption_of_a_small_sphere_in_water_um2_per_um3": {"400 to 700 nm": 17, "700 to 1350 nm": 6.4}, "mean_interband_ε2_from_800_to_2500_nm": 25}, "structure": {"cell": {"a": 4.04, "c": 7.21}, "sites": [["Mg", "1a", 0, 0, 0], ["Pt", "4i", 0, 0.5, 0.2602], ["Zn", "1b", 0, 0, 0.5], ["Zn", "1c", 0.5, 0.5, 0], ["Ge", "1d", 0.5, 0.5, 0.5]], "relaxed_in": "r²SCAN", "starting_structure": "a calculated one from the Open Quantum Materials Database"}, "ground_state": {"method": "r²SCAN", "program": "dft", "energy_above_hull_meV_per_atom": 80, "magnetic_order": "none"}, "notes_on_the_results": {"notes": ["The free electrons' plasma energy is 6.57 eV (6.0 across c and 7.5 along c). The plasmon is given for light polarised along c, where the crystal conducts best. That polarisation's ε₁ first rises through zero at 5.13 eV, but with an ε₂ of 6.3 that is too damped to count as a plasmon. The lowest zero that is sharp, or has little loss, is the plasmon at 15.76 eV.", "Up to 8 eV, the mean ε₂ of the transitions between bands has local peaks of 47 at 0.6 eV and 16 at 3.3 eV. For light polarised along c, the ε₂ of the transitions between bands is already over 1 at 0.3 eV, the lowest energy that is looked at, so no onset is given. A clear window, in which it stays under 1 just above the plasmon, is looked for only where the plasmon lies under 5 eV.", "At 633 nm, by axis, ε is 2.3 + 14i across c and −13 + 8.8i along c. Depending on the polarisation, it reflects 45% across c and 76% along c, a contrast of 30 points by the unrounded values.", "The absorption of a small sphere of it in water has no strong, clear peak between 0.5 and 5 eV, but rises to 63 μm² per μm³ by 5 eV. The sphere's plasmon needs ε₁ near −3.5 and a small ε₂.", "From 1.68 eV to 3.32 eV, ε₁ is negative for one polarisation and positive for another, and that is the widest of several such stretches. But to count as hyperbolic it has to be larger in size than ε₂ in both, and no such range is 0.05 eV wide. Within that stretch it comes nearest at 2.36 eV, where ε is 4.1 + 15i across c and −4.9 + 11i along c."]}, "run_times": {"this_property": ["r²SCAN single point with independent-particle optics (8 atoms, 486 k-points, 118 bands, k·p interpolation between the k-points): 89 s on 4 vCPUs (AMD EPYC)."]}}